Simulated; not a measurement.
{"formula": "Ca3Au4Zn7", "space_group": "C2/m", "property": "relaxed structure and formation energy", "method": {"name": "r²SCAN", "program": "our DFT code", "known_error": "On alloys and other crystals with few anions or none in our tests, it missed measured formation enthalpies by 0.05 eV per atom and volumes by 1.5% on average. Its competing phases and elements may have used any of our builds. Put on one zero, their energies agreed within 0.13 meV per atom in nine of ten, but about one magnetic run in fifty ended in another state."}, "notes": ["A learned potential took the relaxation's first steps, and DFT finished it. No distortion of lower symmetry was looked for, except any that an order of spins or orbitals brings, so the crystal may be unstable against one.", "The values with spin–orbit coupling rest on a further run, with no atom moved. All the others leave it out. In our tests on six compounds, our DFT code and VASP differed by 0.01 eV per atom on average in the coupling's effect on the formation energy.", "The hull is built from a list of measured and predicted phases of these elements, in the same method. Most of those were relaxed by a learned potential and then loosely by DFT, which in a few left the potential's cell as it was.", "In our tests the cohesive energies of 22 transition metals missed by 0.4 eV per atom on average, and a compound carries its elements' errors in proportion.", "The states at the Fermi level are averaged over about 0.1 eV.", "A label such as Ca1 counts that element's sites, in the structure's order.", "The formation energy is relative to fcc Ca, fcc Au and hcp Zn.", "Our list of phases has no other structure of this formula, so none was compared."], "values": {"formation_energy_eV_per_atom": -0.508, "energy_above_hull_meV_per_atom": 4, "cohesive_energy_eV_per_atom": 2.67, "band_gap_eV": 0.0, "states_at_fermi_level_per_eV_per_atom": 0.38, "unenhanced_sommerfeld_coefficient_mJ_per_K2_per_mol_of_atoms": 0.89, "density_g_per_cm3": 8.56, "volume_Å3_per_atom": 18.91, "magnetic_order": "none", "formation_energy_with_spin_orbit_eV_per_atom": -0.522, "band_gap_with_spin_orbit_eV": 0.0, "states_at_fermi_level_with_spin_orbit_per_eV_per_atom": 0.38, "dimensions_of_bonding": 3, "is_polar": false, "nearest_neighbours_Å": {"Au–Zn": 2.6, "Zn–Zn": 2.6, "Ca–Au": 3.03}, "neighbours": {"Ca1": "6 Au (2 at 3.03 and 4 at 3.30 Å) and 6 Zn (2 at 3.20 and 4 at 3.41 Å)", "Ca2": "6 Au at 3.09 to 3.46 Å and 10 Zn at 3.09 to 3.45 Å", "Au1": "6 Zn (3 at 2.60, 1 at 2.75 and 2 at 2.76 Å) and 4 Ca (1 at 3.03, 2 at 3.12 and 1 at 3.46 Å) [1 more Zn at 3.37 Å]", "Au2": "5 Zn (1 at 2.62, 3 at 2.63 and 1 at 2.78 Å) and 5 Ca (2 at 3.09, 2 at 3.30 and 1 at 3.44 Å)", "Zn1": "2 Au at 2.60 Å, 6 Zn (2 at 2.60 and 4 at 2.79 Å) and 4 Ca at 3.45 Å", "Zn2": "3 Zn (1 at 2.60 and 2 at 2.82 Å), 3 Au (2 at 2.63 and 1 at 2.78 Å) and 4 Ca (2 at 3.11, 1 at 3.20 and 1 at 3.37 Å)", "Zn3": "4 Au (2 at 2.60, 1 at 2.62 and 1 at 2.75 Å), 1 Zn at 2.72 Å and 5 Ca (2 at 3.09, 1 at 3.21 and 2 at 3.41 Å)", "Zn4": "3 Au (1 at 2.63 and 2 at 2.76 Å), 5 Zn (1 at 2.72, 2 at 2.79 and 2 at 2.82 Å) and 2 Ca at 3.12 and 3.19 Å"}, "shortest_distances_of_other_pairs_Å": {"Au–Au": 3.87, "Ca–Ca": 3.88}, "lowest_mixture_of_other_formulas": [{"formula": "Ca3Au4Zn4", "space_group": "Immm", "share_of_atoms": 0.645, "formation_energy_eV_per_atom": -0.619, "structure_is_by_analogy": true}, {"formula": "CaAu2Zn4", "space_group": "P4_2/mnm", "share_of_atoms": 0.179, "formation_energy_eV_per_atom": -0.439, "structure_is_from": "Alexandria"}, {"formula": "Ca4Zn51", "space_group": "R-3", "share_of_atoms": 0.176, "formation_energy_eV_per_atom": -0.196, "structure_is_from": "the Materials Project"}], "energy_above_that_mixture_meV_per_atom": 4}, "structure": {"cell": {"a": 15.809, "b": 4.413, "c": 9.194, "beta": 124.34}, "sites": [["Ca", "2a", 0, 0, 0], ["Ca", "4i", 0.2968, 0, 0.294], ["Au", "4i", 0.1235, 0, 0.8412], ["Au", "4i", 0.3393, 0, 0.7046], ["Zn", "2c", 0, 0, 0.5], ["Zn", "4i", 0.1345, 0, 0.4216], ["Zn", "4i", 0.3297, 0, 0.9802], ["Zn", "4i", 0.499, 0, 0.6849]], "relaxed_in": "r²SCAN", "before_relaxation": {"source": "a calculated one from the Alexandria database", "space_group": "C2/m", "cell": {"a": 15.932, "b": 4.5, "c": 9.289, "beta": 124.43}, "sites": [["Ca", "2a", 0, 0, 0], ["Ca", "4i", 0.2954, 0, 0.2936], ["Au", "4i", 0.1253, 0, 0.842], ["Au", "4i", 0.3421, 0, 0.7078], ["Zn", "2c", 0, 0, 0.5], ["Zn", "4i", 0.1366, 0, 0.4225], ["Zn", "4i", 0.3317, 0, 0.9821], ["Zn", "4i", 0.4998, 0, 0.6788]]}}, "notes_on_the_results": {"notes": ["The relaxed crystal is itself among the listed phases, one from Alexandria.", "No lower state came from starting with parallel spins."]}, "run_times": {"relaxation_and_ground_state": ["The learned potential PET-MAD, first guess at the structure, which DFT may not use (14 atoms): 11 s on 4 vCPUs (AMD EPYC).", "Our DFT code, r²SCAN single point, 2 runs (14 atoms): 17 s (135 k-points, light settings) and 18 s (40 k-points, spin-polarised) on 4 vCPUs (AMD EPYC).", "Our DFT code, r²SCAN single point, 3 runs (14 atoms): from 11 s (135 k-points, spin-polarised, light settings) to 15 s (360 k-points) on 16 vCPUs (AMD EPYC), summing to 40 s.", "Our DFT code, r²SCAN relaxation (14 atoms, 135 k-points, 6 steps): 17 s on 16 vCPUs (AMD EPYC).", "Our DFT code, r²SCAN single point with band energies (14 atoms, 189 k-points, bands at 270 k-points): 37 s on 16 vCPUs (AMD EPYC).", "Our DFT code, r²SCAN single point with density of states (14 atoms, 108 k-points, 864-point k-mesh for the density of states): 28 s on 16 vCPUs (AMD EPYC).", "Our DFT code, r²SCAN+SOC single point with density of states (14 atoms, 108 k-points, 864-point k-mesh for the density of states): 59 s on 16 vCPUs (AMD EPYC).", "Together these used 51 vCPU-minutes."]}}